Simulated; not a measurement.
{"layers_of": "NH3", "formula": "H3N", "series": "Only the coverage changes.", "face": "η₂-CuAl(001)", "about": "Part of a network of reactions for the thermal atomic layer deposition of CuAl on itself. The slab was cut from the crystal at rev-vdW-DF2's lattice (a = 12.064, b = 4.085, c = 6.914 Å), and is 11.3 Å thick, with its lowest 70% of atoms held and Al and Cu outermost. That cell is monoclinic, with β = 124.9°. In rev-vdW-DF2 it had the lowest surface energy of 43 endings of 6 low-index faces that aren't polar, each in its smallest cell, at chemical potentials midway between those of the film's equilibria with its two neighbouring solids. In rev-vdW-DF2's tests of this slab with Cl, CO and an adatom, a finer k-mesh than the energies' moved an energy of adsorption by up to 0.02 eV (1.6%), a wider cell (where the site was the same) by 0.01 eV (1.1%), and more held layers by 0.05 eV (3.6%), where the percentages are of those energies' mean size. The film is taken to be this form of the crystal, though it may grow in another, or be amorphous.", "method": "Plane-wave PAW DFT in our DFT code. rev-vdW-DF2 made the structures and vibrations, from starts that learned potentials proposed, and r²SCAN+rVV10, optB88-vdW and RPBE are single points on those structures. optB88-vdW is close kin to rev-vdW-DF2, so their agreement shows little. RPBE has no dispersion, so it binds large fragments too weakly, to the slab and to each other. A star marks what is adsorbed. Energies are electronic, with no zero-point energy unless they say so. PET-MAD ran with D3 dispersion. The slab is Al60Cu55, with its lowest 80 atoms held, in a cell of 1.23 nm² by 27.5 Å, with a dipole correction. Its k-mesh is 2×2 shifted for structures and 3×3 shifted for energies, which are extrapolated from a Gaussian smearing of 0.2 eV. Each energy had a search for lower electronic states. rev-vdW-DF2's also tested for a magnet, and the other methods have spin only where it found one. Each layer is the lowest that was found with every copy whole and touching the slab, and with no atom of the slab over about 1.8 Å from its site. It has to repeat with the cell, so an order that doesn't fit is missed. Copies may not come within bonding distance, of about 1.25 single bonds, except by metal, Si or B atoms, or as bare P. Nothing here tests a layer against breaking up, or against a compound of the film.", "known_errors": ["Against 9 binding energies of H, O and small molecules on Ru, Rh and Ir, derived from measurements, the mean absolute error was 0.33 eV (29% of the mean size) in rev-vdW-DF2, 0.49 (43%) in r²SCAN+rVV10, 0.33 (29%) in optB88-vdW and 0.29 (25%) in RPBE. In rev-vdW-DF2, all of them were too strong. RPBE's error is mostly that of NH₃ and two alkanes, which it binds too weakly or not at all. In rev-vdW-DF2, 7 differences between them of over 0.2 eV (0.61 on average) were 25% off, and 100% had the right sign. So rev-vdW-DF2 missed our pass mark (0.2 eV and 25%, with differences under 50% off and 85% right in sign). Trends between faces are barely tested. No measured case had a halogen, a precursor or a large ligand, or was on Mo or a compound.", "Against the 7 densest layers seen in vacuum on Ru and Rh, the mean absolute error was 0.10 of a layer (17% of the mean size) in rev-vdW-DF2, 0.14 (23%) in r²SCAN+rVV10, 0.10 (17%) in optB88-vdW and 0.08 (14%) in RPBE. Ours end where one more molecule binds by under 30 kT, partly at assumed temperatures, and Cl's and Br's were 56% and 31% too dense in rev-vdW-DF2, though slow sticking may limit the measured ones. Against 2 measured falls of binding with coverage on Ru, the mean absolute error was 0.18 eV (41% of the mean size) in rev-vdW-DF2, 0.15 (34%) in r²SCAN+rVV10, 0.18 (40%) in optB88-vdW and 0.07 (16%) in RPBE. So rev-vdW-DF2 met our pass mark (20% in the layers, and 0.2 eV and 50% in the falls). No measured case was of a large ligand, or on Mo or a compound.", "For 42 random fragments and faces, a search twice as long from another seed differed by 0.010 eV a copy on average over 216 counts (4% of their mean change with coverage), and 0.24 at worst, where no atom of the slab had moved by over 0.8 Å. Where one had, it was 0.037 eV a copy on average over 69 counts (11% of their mean change with coverage), and 0.23 at worst.", "In 54 random cases with no spin in the narrower cells, VASP's r²SCAN+rVV10 gave the changes in a copy's mean energy with coverage within 0.011 eV of this program's on average (2.4% of their mean size), and 0.05 eV at worst."], "search": "At each count the learned potential PET-MAD began 64 to 96 relaxations, of ordered and random arrangements and of changes to the lowest. Another learned potential also ranked the lowest, with short anneals. DFT relaxed up to 4 of each count, and a lower one may exist.", "reaction": "NH3(g) → NH3*", "how_to_read": "A further copy's energy is the mean for those added since the row before. Structures have z from the clean slab's highest atom, and leave out H. Distances between copies leave out H. Only the last listed copy vibrates, with everything else still, and it needn't be a typical one.", "clean_face_in_rev-vdW-DF2": {"sides_Å": [[11.86, 0.0], [-5.73, 10.39]], "repeats_of_its_smallest_cell": 5, "work_function_eV": 4.09, "highest_atoms_Å": "Cu -0.30 7.53 -1.24; Cu -3.82 9.61 -1.24; Cu 3.22 5.45 -1.24; Cu 6.74 3.37 -1.24; Cu 10.25 1.30 -1.24; Cu 7.70 0.99 -1.13; Cu 4.18 3.06 -1.13; Cu 5.49 9.30 -1.13; Cu -2.85 7.22 -1.13; Cu 0.66 5.14 -1.13; Al -1.62 9.31 -0.19; Al 0.59 1.00 -0.19; Al 1.90 7.24 -0.19; Al 5.42 5.16 -0.19; Al 8.94 3.08 -0.19; Cu 0.84 9.46 -0.05; Cu 3.05 1.15 -0.05; Cu 4.36 7.38 -0.05; Cu 7.88 5.30 -0.05; Cu -0.47 3.23 -0.05; Al 5.52 1.32 0.00; Al 2.00 3.39 0.00; Al 3.31 9.63 0.00; Al 6.83 7.55 0.00; Al -1.51 5.47 0.00"}, "layers": [{"copies": 1, "per_nm²": 0.8, "each_further_copy_eV": {"rev-vdW-DF2": -1.14, "r²SCAN+rVV10": -1.26, "optB88-vdW": -1.16, "RPBE": -0.74, "range": "0.52 eV, 48% of their mean size (0.12 eV without RPBE)", "signs": "agree"}, "in_rev-vdW-DF2": {"copies_by_their_bonds": {"N to 1 Al": 1}, "bonds_to_the_slab_Å": {"N–Al": "2.06"}, "mean_bader_charge_e": -0.07, "work_function_eV": 3.44, "largest_move_of_a_slab_atom_Å": 0.27, "the_last_copy's_wavenumbers_cm-1": "96 113 117 329 607 614 1200 1570 1578 3257 3376 3424", "structure_Å": "N 8.54 2.42 2.00"}}, {"copies": 5, "per_nm²": 4.1, "each_further_copy_eV": {"rev-vdW-DF2": -0.87, "r²SCAN+rVV10": -0.94, "optB88-vdW": -0.89, "RPBE": -0.44, "range": "0.50 eV, 64% of their mean size (0.07 eV without RPBE)", "signs": "agree"}, "mean_of_all_copies_eV": {"rev-vdW-DF2": -0.92, "r²SCAN+rVV10": -1.0, "optB88-vdW": -0.95, "RPBE": -0.5}, "in_rev-vdW-DF2": {"copies_by_their_bonds": {"N to 1 Al": 5}, "bonds_to_the_slab_Å": {"N–Al": "2.07 to 2.08"}, "to_the_nearest_other_copy_Å": "4.04 to 4.08", "mean_bader_charge_e": -0.15, "work_function_eV": 2.15, "largest_move_of_a_slab_atom_Å": 0.24, "the_last_copy's_wavenumbers_cm-1": "87 108 141 308 555 599 1135 1538 1570 3217 3356 3405", "structure_Å": "N 5.03 4.47 1.96; N 8.49 2.30 1.93; N -2.05 8.54 1.94; N 1.43 6.50 1.94; N 0.19 0.32 1.96"}}, {"copies": 7, "per_nm²": 5.7, "each_further_copy_eV": {"rev-vdW-DF2": -0.33, "r²SCAN+rVV10": -0.35, "optB88-vdW": -0.35, "RPBE": 0.17, "range": "0.52 eV, 173% of their mean size (0.02 eV without RPBE)", "signs": "differ, but only by RPBE's"}, "mean_of_all_copies_eV": {"rev-vdW-DF2": -0.76, "r²SCAN+rVV10": -0.81, "optB88-vdW": -0.78, "RPBE": -0.31}, "in_rev-vdW-DF2": {"copies_by_their_bonds": {"N to 1 Al": 7}, "bonds_to_the_slab_Å": {"N–Al": "2.08 to 2.13"}, "to_the_nearest_other_copy_Å": "3.22 to 3.34", "mean_bader_charge_e": -0.2, "work_function_eV": 2.21, "largest_move_of_a_slab_atom_Å": 0.22, "the_last_copy's_wavenumbers_cm-1": "106 135 267 296 537 572 1106 1551 1568 3172 3302 3343", "structure_Å": "N 4.91 4.61 1.99; N 5.53 1.33 2.16; N -4.60 7.99 2.01; N 8.70 2.37 1.99; N 0.18 0.68 2.01; N 1.83 6.71 2.01; N -1.32 6.06 2.01"}}, {"copies": 8, "per_nm²": 6.5, "each_further_copy_eV": {"rev-vdW-DF2": -0.07, "r²SCAN+rVV10": -0.05, "optB88-vdW": -0.09, "RPBE": 0.39, "range": "0.48 eV, 320% of their mean size (0.04 eV without RPBE)", "signs": "differ, but only by RPBE's"}, "mean_of_all_copies_eV": {"rev-vdW-DF2": -0.67, "r²SCAN+rVV10": -0.72, "optB88-vdW": -0.69, "RPBE": -0.22}, "in_rev-vdW-DF2": {"copies_by_their_bonds": {"N to 1 Al": 8}, "bonds_to_the_slab_Å": {"N–Al": "2.09 to 2.16"}, "to_the_nearest_other_copy_Å": "3.22 to 3.66", "mean_bader_charge_e": -0.23, "work_function_eV": 2.26, "largest_move_of_a_slab_atom_Å": 0.19, "the_last_copy's_wavenumbers_cm-1": "97 139 213 292 517 521 1079 1542 1557 3185 3292 3343", "structure_Å": "N 5.59 1.29 2.23; N 1.95 3.44 2.23; N 1.58 6.81 2.01; N 8.72 2.59 2.01; N -4.49 8.46 1.94; N 4.02 9.93 2.04; N -1.59 6.24 2.04; N 5.15 4.70 2.03"}}], "denser_layers": "With 9 copies PET-MAD's relaxations left no such layer: a copy rose out of contact with the slab (32 starts). DFT didn't try that count. So the last row is where the search ended, and a real layer may saturate before or after it.", "whether_the_methods_agree_on_further_copies": {"margin_eV": 0.05, "on_each_member's_sign": {"agree": 2, "disagree": 2}, "on_each_pair's_order": {"agree": 6, "disagree": 0}}, "at_equilibrium": {"about": "Which of these counts, or none, has the lowest free energy under 10 Pa of NH3 as an ideal gas. Every copy is given the last one's harmonic vibrations, or the nearest row's where that copy isn't bound as most are, with modes under 50 cm⁻¹ raised to that. The entropy of their arrangement is left out, so it's rough, and it says nothing of how fast the layer forms, or of whether it reacts instead.", "°C": [200, 300, 400], "copies": {"rev-vdW-DF2": [0, 0, 0], "r²SCAN+rVV10": [1, 0, 0], "optB88-vdW": [1, 0, 0], "RPBE": [0, 0, 0]}, "the_next_lowest_in_rev-vdW-DF2": ["1, at +0.01 eV a cell", "1, at +0.23 eV a cell", "1, at +0.45 eV a cell"]}, "run_times": ["a search for a fragment's layers with the learned potential PET-MAD (155 atoms): 2,363 s on 16 vCPUs (Intel Xeon).", "anneals by molecular dynamics, and relaxations with a learned potential, and not DFT, 4 runs (119 to 147 atoms): 98 to 155 s each on one shared H100.", "relaxations with a learned potential, and not DFT, 4 runs (119 to 147 atoms): 1 to 2 s each on one shared H100.", "rev-vdW-DF2 relaxation of a slab in our DFT code, 16 runs (115 to 147 atoms): 98 to 358 s each on 16 vCPUs (AMD EPYC, Intel Xeon).", "rev-vdW-DF2 single point on a slab in our DFT code, with a search for lower electronic states, 6 runs (115 to 147 atoms): 61 to 868 s each on 16 vCPUs (AMD EPYC, Intel Xeon).", "r²SCAN+rVV10 single point on a slab in our DFT code, with a search for lower electronic states, 5 runs (115 to 147 atoms): 171 to 512 s each on 16 vCPUs (AMD EPYC).", "optB88-vdW single point on a slab in our DFT code, with a search for lower electronic states, 5 runs (115 to 147 atoms): 62 to 266 s each on 16 vCPUs (AMD EPYC, Intel Xeon).", "RPBE single point on a slab in our DFT code, with a search for lower electronic states, 5 runs (115 to 147 atoms): 43 to 102 s each on 16 vCPUs (AMD EPYC, Intel Xeon).", "rev-vdW-DF2 force constants of an adsorbate by finite differences in our DFT code, 4 runs (119 to 147 atoms): 509 to 772 s each on 16 vCPUs (AMD EPYC, Intel Xeon)."]}